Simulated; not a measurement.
{"formula": "CsBaInF6", "space_group": "Imma", "property": "electric field gradients and quadrupole couplings", "method": {"name": "r²SCAN", "program": "dft", "known_error": "In our tests on 74 crystals, 83 quadrupole couplings of various elements lay typically 10% from the measured ones, and within 25% four times in five, though small ones can be far off."}, "notes": ["The gradients are for atoms at rest. Vzz is the tensor's principal value of largest size. A coupling is the size of eQVzz/h, for the isotope's tabulated quadrupole moment Q (Stone, IAEA, INDC(NDS)-0833, 2021). A site's number counts its element's sites in the structure's order.", "Spin–orbit coupling is left out, which can move the gradients at and beside In. In our tests it moved some heavy elements' by next to nothing, and Bi's in Bi₂Se₃ by over half.", "The remaining notes are on the crystal's structure and ground state.", "The gap of a halide in r²SCAN is typically 25 to 35% too narrow, by our tests."], "structure": {"cell": {"a": 8.012, "b": 8.491, "c": 10.875}, "sites": [["Cs", "4e", 0, 0.25, 0.5959], ["Ba", "4a", 0, 0, 0], ["In", "4c", 0.25, 0.25, 0.25], ["F", "4e", 0, 0.25, 0.1803], ["F", "4e", 0, 0.25, 0.8748], ["F", "16j", 0.2142, 0.0802, 0.3815]], "relaxed_in": "r²SCAN", "starting_structure": "a calculated one from the Alexandria database"}, "values": {"sites": {"Cs": {"Vzz_1e21_V_per_m2": 5.98, "asymmetry": 0.32, "isotope": "133Cs", "quadrupole_coupling_size_MHz": 0.496, "highest_NQR_line_MHz": 0.105}, "Ba": {"Vzz_1e21_V_per_m2": 12.1, "asymmetry": 0.73, "isotope": "137Ba", "quadrupole_coupling_size_MHz": 69.3, "highest_NQR_line_MHz": 37.6}, "In": {"Vzz_1e21_V_per_m2": 13.9, "asymmetry": 0.08, "Vzz_axis": "along a", "isotope": "115In", "quadrupole_coupling_size_MHz": 260, "highest_NQR_line_MHz": 43.3}, "F1": {"Vzz_1e21_V_per_m2": 6.41, "asymmetry": 0.5}, "F2": {"Vzz_1e21_V_per_m2": -0.65, "asymmetry": 0.62}, "F3": {"Vzz_1e21_V_per_m2": 7.63, "asymmetry": 0.17}}}, "ground_state": {"method": "r²SCAN", "program": "dft", "energy_above_hull_meV_per_atom": 55, "magnetic_order": "none"}, "notes_on_the_results": {"notes": ["Among the atoms of In, Vzz lies along 2 different directions.", "By Löwdin's projections, In's p orbital along the axis of Vzz holds 0.31 electrons, and the two across it 0.34 each on average. These counts move charge from anions to cations, so they compare only between sites with like neighbours, and to about 0.03 electron. In our tests an imbalance of under 0.2 electron followed the gradient poorly."]}, "run_times": {"this_property": ["r²SCAN single point with electric field gradients (18 atoms, 5×5×5 k-mesh): 34 s on 4 vCPUs (Intel Xeon).", "r²SCAN single point (18 atoms, 5×5×5 k-mesh): 25 s on 4 vCPUs (Intel Xeon).", "Together these used 3.9 vCPU-minutes."]}}